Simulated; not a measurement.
{"formula": "InCrF4", "space_group": "C2/m", "property": "magnetic ordering temperature, exchange couplings and magnons", "method": {"name": "r²SCAN+U+rVV10 (U = 1 eV on Cr) fit to collinear orders' energies, with a classical Monte Carlo", "program": "The DFT code and UppASD 6.0.2", "known_error": "On oxides and fluorides with a U it was mostly too low, and came within a quarter of the measured ordering temperature for 7 of 9 in our first test but only 1 of 11 in a second, where it gave 0.1 to 2 times the measured one, and it was far too high for a ferromagnetic iodide."}, "notes": ["These values belong to the calculated collinear order, which may well not be the real one, and another order would have others.", "The couplings are from the energies of collinear orders, with the relaxed crystal held. 16 runs were made, in cells of up to 24 atoms. The k-meshes have 24 to 48 points.", "The model leaves out anisotropy, which can hold a collinear order against a small gain.", "The Curie–Weiss temperature is much rougher than an ordering temperature, and can have the wrong sign where couplings compete.", "A coupling's neighbours are the number of such pairs that an atom of its first site has, on average.", "With the same couplings, quantum spins S would have mean-field and Curie–Weiss temperatures (S + 1)/S times as large as these classical ones.", "With a U the couplings and magnons may still be too strong. Classical spins order too low, which can hide that in the temperature.", "The remaining notes are on the crystal's structure and ground state.", "In our tests on five chlorides and bromides, the gap in r²SCAN with a U was up to 1.5 eV too narrow. We have tested no fluoride, whose gap may be several eV too narrow.", "r²SCAN+U+rVV10 can choose the wrong magnetic order, or give one to a crystal that really has none."], "caution": "Some of these results are doubtful; see the notes after them.", "values": {"curie_temperature_K": null, "mean_field_temperature_K": null, "curie_weiss_temperature_K": 23, "model_keeps_the_order": false, "magnon_bandwidth_meV": null, "mean_spins_with_what_they_induce_μB": {"Cr": 3.0}, "chief_couplings": [{"pair": "Cr–Cr", "distance_Å": 2.95, "neighbours": 1, "J_meV": 3.12}, {"pair": "Cr–Cr", "distance_Å": 2.95, "neighbours": 1, "J_meV": 3.03}, {"pair": "Cr–Cr", "distance_Å": 5.1, "neighbours": 2, "J_meV": -0.02}, {"pair": "Cr–Cr", "distance_Å": 5.89, "neighbours": 2, "J_meV": -0.09}, {"pair": "Cr–Cr", "distance_Å": 5.89, "neighbours": 2, "J_meV": -0.02}, {"pair": "Cr–Cr", "distance_Å": 5.89, "neighbours": 2, "J_meV": 0.01}]}, "structure": {"cell": {"a": 12.94, "b": 5.898, "c": 5.102, "beta": 99.91}, "sites": [["In", "4i", 0.2332, 0, 0.7016], ["Cr", "4g", 0, 0.2503, 0], ["F", "4i", 0.021, 0, 0.2473], ["F", "4i", 0.4753, 0, 0.7527], ["F", "8j", 0.1446, 0.2507, 0.9801]], "relaxed_in": "r²SCAN+U+rVV10 (U = 1 eV on Cr)", "starting_structure": "a calculated one from the Alexandria database"}, "ground_state": {"method": "r²SCAN+U+rVV10", "program": "dft", "energy_above_hull_meV_per_atom": 49, "magnetic_order": "ferromagnetic", "kind_of_order_is_decided_in_this_method": false}, "notes_on_the_results": {"notes": ["They are fitted to E = −Σ J e·e over pairs of unit vectors, so a positive J favours parallel spins. There are 7 couplings, out to 6.5 Å, which take in those of longer bonds. Of the couplings, 1 is too small to tell from none, and taken as none. The fit misses the energies by 0.02 meV per spin, where those energies span 6.2 meV per spin.", "All of one atom's couplings add up to: Cr +5.92 meV.", "Cooled in UppASD, the model ends in a spiral or canted state, 0.04 meV per spin below this order. That gain is 1.3% of the cooled state's energy. In that state the Cr–Cr pairs at 5.10 Å that are parallel in this order have a mean cosine of −1.00, and the Cr–Cr pairs at 5.89 Å that are parallel in this order have a mean cosine of −0.33.", "In a classical Monte Carlo (UppASD) the cooled state orders at 2.0 K, against 23 K in mean field. Since that state isn't the collinear order that was calculated, neither of its temperatures is given as a value. Its couplings of over a twentieth of the strongest join the spins only into chains. The Monte Carlo's figure then rests on what little holds the order together, and on the shape of the sample that was simulated, so it isn't given as a value. Whether and where the real crystal orders would also depend on quantum fluctuations and on the anisotropy, which is left out.", "The remaining notes are on the crystal's structure and ground state.", "The crystal's relaxation moved far from the starting structure.", "The crystal's relaxation began in space group P-1 with 12 atoms in the primitive cell, and ended within 0.03 Å of the higher symmetry of space group C2/m.", "Another structure of this formula, one from Alexandria in space group C2/c, lies 47 meV per atom below the crystal.", "The magnetic order is undecided, since the lowest states are too close to rank with confidence.", "The gap depends on the order: in r²SCAN+U+rVV10 and on the same k-points, another state, with opposed spins and no net moment, has a gap that is 0.18 eV wider."]}, "run_times": {"this_property": ["r²SCAN+U+rVV10 single point, 16 runs (spin-polarised): from 7 s (24 atoms, 24 k-points) to 13 s (24 atoms, 30 k-points) on 16 vCPUs (AMD EPYC), summing to 2.8 min.", "UppASD, classical Heisenberg Monte Carlo temperature scan with the model's ground state (2 spins and 10 couplings per cell, supercells of some thousands of spins): 73 s on 16 vCPUs (AMD EPYC).", "Together these used 63 vCPU-minutes."]}}